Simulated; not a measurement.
{"formula": "Ca2AuSb", "space_group": "Fm-3m", "property": "point defect", "of": {"defect": "O on Sb's site"}, "method": {"name": "HSE06 supercell at one k-point, with the atoms held where r²SCAN+rVV10 left them after a search in PBEsol, and corrected for its size", "program": "VASP 6.6.1, with our DFT code for the band gap and the permittivities, our DFT code for the step to the valence-band top, and pydefect 0.10.1 for the correction", "known_error": "Twenty donors' levels were 0.13 eV from measured ones on average, but the eight deeper than 0.1 eV were 0.3 off and the worst 1.2. Any check of this hybrid's levels against measurement, here or in the notes, used r²SCAN's step from the supercell's highest filled level to the valence-band top. None was repeated with the hybrid's own step, which is used here. That step is calculated in our DFT code, and is taken to be the same in VASP."}, "notes": ["Charges from +1 to −1 were calculated, in a supercell of 48 atoms whose images lie 10.5 Å apart. There, at one mean-value k-point, away from Γ, VASP relaxed 14 defect structures with PBEsol, and then, with r²SCAN+rVV10, the best at each charge that the defect held. A relaxation stops, often at its first step in the second functional, once it is predicted to gain under 4 meV more in the first or 8 meV in the second, and that gain is counted. One that runs out of steps may have up to 50 meV left. The size correction (after Kumagai and Oba) uses a static permittivity of 47. Across a direct gap of only 0.50 eV that permittivity may be too large, and so the correction too small.", "Only the nearest neighbours are listed, so longer bonds may be left out.", "The remaining notes are on the crystal's structure and ground state.", "The ground state's two gaps alone don't show whether spin–orbit coupling has inverted the bands.", "Without spin–orbit coupling, a narrow gap in r²SCAN+rVV10 of a compound of Sb, Te, Hg or Tl can be too wide as well as too narrow.", "With spin–orbit coupling a gap in r²SCAN+rVV10 is usually too narrow, unless the bands are inverted, so it needn't be nearer the real one than the gap without."], "caution": "Some of these results are doubtful; see the notes after them.", "structure": {"cell": {"a": 7.446}, "sites": [["Ca", "8c", 0.25, 0.25, 0.25], ["Au", "4a", 0, 0, 0], ["Sb", "4b", 0.5, 0.5, 0.5]], "relaxed_in": "r²SCAN+rVV10", "starting_structure": "a calculated one from the Open Quantum Materials Database"}, "values": {"host_band_gap_eV": 0.36, "stable_charges": [0, -1], "transition_levels": [{"charges": "0/-1", "above_valence_band_eV": null, "below_conduction_band_eV": null}]}, "ground_state": {"method": "r²SCAN+rVV10", "program": "our DFT code", "energy_above_hull_meV_per_atom": 43, "magnetic_order": "none"}, "notes_on_the_results": {"notes": ["VASP then ran HSE06 on three of the defect's structures and on the perfect cell, with the atoms held. Those are the states that were stable in r²SCAN or might become so, and the hybrid hasn't tested any other charge. The valence-band top is the perfect cell's highest level, moved by HSE06's own step from its k-point to the true top, and the gap of 0.4 eV is HSE06's by our DFT code. These values leave out spin–orbit coupling, which narrows the ground state's gap by 0.38 eV. The step from the perfect cell's highest filled level to the valence-band top is 0.77 eV, by two HSE06 runs in our DFT code on r²SCAN+rVV10's structures: the perfect supercell at its one k-point, and the crystal's own cell on a k-mesh. Having only one k-point shifts that level, usually downwards through the exact exchange, and counting the step from it cancels that error.", "A carrier that is widely spread in r²SCAN isn't shown to be localised in the hybrid. In so small a cell its exchange with itself and the size correction then make its level too deep, so that isn't settled.", "As the Fermi level rises through the gap, the defect's charge goes from 0 to −1. (0/−1) isn't settled, and came out 0.11 eV above the valence-band top and 0.25 eV below the conduction-band bottom. No positive state was found to be stable in the gap (though the crossing (+1/0) lies only 0.30 eV inside the valence band).", "Counting from the valence-band top, the study from r²SCAN+rVV10's energies, in the same gap, has (0/−1) shallow, under 0.01 eV from the valence-band top by a hydrogen-like model.", "At a charge of 0, with one unpaired electron, it has 4 Ca at 2.31 to 2.34 Å and 3 Au at 2.68 to 3.92 Å, where Sb had 8 Ca at 3.22 Å and 6 Au at 3.72 Å (of which 4 Ca are now 4.35 to 4.39 Å away and 3 Au are now 3.98 to 5.00 Å away), and lies 1.6 Å off the site. At a charge of −1, it has 4 Ca at 2.28 to 2.34 Å and 2 Au at 2.64 to 3.92 Å, where Sb had 8 Ca at 3.22 Å and 6 Au at 3.72 Å (of which 4 Ca are now 4.34 to 4.42 Å away and 4 Au are now 3.94 to 5.02 Å away), and lies 1.6 Å off the site.", "The remaining notes are on the crystal's structure and ground state.", "Another structure of this formula, one from our own calculations in space group P2_1/m, lies 42 meV per atom below the crystal."]}, "run_times": {"this_property": ["Our DFT code, r²SCAN single point, 2 runs (4 atoms): 5 s (5×5×5 k-mesh) and 6 s (7×7×7 k-mesh) on 4 vCPUs (AMD EPYC).", "Our DFT code, r²SCAN single point with band energies, 4 runs (4 atoms, 6×6×6 k-mesh): from 6 s (bands at 18 k-points) to 7 s (bands at 21 k-points) on 4 vCPUs (AMD EPYC), summing to 26 s.", "Our DFT code, HSE06 single point with band energies (4 atoms, 5×5×5 k-mesh, bands at 3 k-points): 13 s on 16 vCPUs (AMD EPYC).", "Our DFT code, r²SCAN single point with band energies (4 atoms, 6×6×6 k-mesh, bands at 4 k-points): 6 s on 4 vCPUs (Intel Xeon).", "Our DFT code, r²SCAN DFPT Γ-point phonons, permittivity and Born charges with their ground state (4 atoms, 7×7×7 k-mesh, 11×11×11 k-mesh for the density and further k-points of its own for the field's response): 2.2 min on 4 vCPUs (Intel Xeon).", "pydefect, finite-size charge corrections, 15 runs: 2 s each on 4 vCPUs (Intel Xeon), summing to 30 s.", "Our DFT code, HSE06 single point of the perfect supercell for the step to the valence-band top (48 atoms, 1 k-point): 16 s on 16 vCPUs (Intel Xeon).", "Our DFT code, HSE06 single point with band edges for the step to the valence-band top (4 atoms, 252 k-points): 12 s on 16 vCPUs (Intel Xeon).", "Its runs, timed or not, include those on the perfect crystal, and the semilocal search for the defect's structures."]}}